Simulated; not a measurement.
{"formula": "Y5SbAs4", "space_group": "I4/m", "property": "relaxed structure and formation energy", "method": {"name": "r²SCAN+rVV10", "program": "dft"}, "notes": ["A learned potential took the relaxation's first steps, and DFT finished it. No distortion of lower symmetry was looked for, except any that an order of spins or orbitals brings, so the crystal may be unstable against one.", "The values with spin–orbit coupling rest on a further run, with no atom moved. All the others leave it out.", "The hull is built from a list of measured and predicted phases of these elements, in the same method. Most of those were relaxed by a learned potential and then loosely by DFT, which in a few left the potential's cell as it was.", "In our tests the cohesive energies of 22 transition metals missed by 0.4 eV per atom on average, and a compound carries its elements' errors in proportion.", "The states at the Fermi level are averaged over about 0.1 eV.", "A label such as Y1 counts that element's sites, in the structure's order.", "The formation energy is relative to hcp Y (ferromagnetic in r²SCAN+rVV10, unlike the real metal; the moments lower that metal by about 40 meV per Y atom), rhombohedral Sb and grey As.", "Our list of phases has no other structure of this formula, so none was compared."], "structure": {"cell": {"a": 9.296, "c": 5.895}, "sites": [["Y", "2a", 0, 0, 0], ["Y", "8h", 0.1905, 0.3964, 0], ["Sb", "2b", 0, 0, 0.5], ["As", "8h", 0.1025, 0.6999, 0]], "relaxed_in": "r²SCAN+rVV10", "before_relaxation": {"source": "a calculated one from the Alexandria database", "space_group": "I4/m", "cell": {"a": 9.339, "c": 5.922}, "sites": [["Y", "2a", 0, 0, 0], ["Y", "8h", 0.1902, 0.3966, 0], ["Sb", "2b", 0, 0, 0.5], ["As", "8h", 0.1027, 0.7002, 0]]}}, "values": {"formation_energy_eV_per_atom": -1.72, "energy_above_hull_meV_per_atom": 26, "cohesive_energy_eV_per_atom": 5.4, "band_gap_eV": 0.0, "states_at_fermi_level_per_eV_per_atom": 0.09, "unenhanced_sommerfeld_coefficient_mJ_per_K2_per_mol_of_atoms": 0.21, "density_g_per_cm3": 5.65, "volume_Å3_per_atom": 25.47, "magnetic_order": "none", "formation_energy_with_spin_orbit_eV_per_atom": -1.722, "band_gap_with_spin_orbit_eV": 0.0, "states_at_fermi_level_with_spin_orbit_per_eV_per_atom": 0.09, "dimensions_of_bonding": 3, "is_polar": false, "nearest_neighbours_Å": {"Y–As": 2.87, "Y–Sb": 2.95}, "neighbours": {"Y1": "2 Sb at 2.95 Å and 4 As at 2.95 Å", "Y2": "5 As at 2.87 to 2.95 Å and 1 Sb at 3.03 Å", "Sb": "6 Y (2 at 2.95 and 4 at 3.03 Å) [octahedron]", "As": "6 Y at 2.87 to 2.95 Å"}, "lowest_mixture_of_other_formulas": [{"formula": "YAs", "space_group": "Fm-3m", "share_of_atoms": 0.8, "formation_energy_eV_per_atom": -1.831, "structure_is_from": "the Materials Project"}, {"formula": "YSb", "space_group": "Fm-3m", "share_of_atoms": 0.2, "formation_energy_eV_per_atom": -1.405, "structure_is_from": "the Materials Project"}], "energy_above_that_mixture_meV_per_atom": 26}, "notes_on_the_results": {"notes": ["Through its 4 As, Y1 shares edges with 4 Y, and corners with 12 Y (Y–As–Y 92 to 177°). Through its 5 As, Y2 shares edges with 8 Y, and corners with 9 Y (Y–As–Y 92 to 178°). That count leaves out Sb.", "No lower state came from starting with parallel spins.", "It has no gap, as the valence and conduction bands overlap, by at least 0.69 eV.", "With spin–orbit coupling it has no gap, as the valence and conduction bands overlap by at least 0.84 eV. Without it there is none, as they overlap by at least 0.69 eV. The two overlaps come from different k-points, so a change in them needn't all be the coupling's."], "on_the_method": {"known_error": "On compounds with a large volume per atom in our tests, it missed measured formation enthalpies by 0.06 eV per atom and volumes by 1.7% on average. Its competing phases and elements may have used any of our builds. Put on one zero, their energies agreed within 0.13 meV per atom in nine of ten, but about one magnetic run in fifty ended in another state."}}, "run_times": {"relaxation_and_ground_state": ["The learned potential PET-MAD, first guess at the structure, which DFT may not use (10 atoms): 11 s on 4 vCPUs (AMD EPYC).", "r²SCAN+rVV10 single point, 2 runs (10 atoms): 10 s (32 k-points, spin-polarised) and 11 s (160 k-points, light settings) on 4 vCPUs (AMD EPYC).", "r²SCAN+rVV10 single point, 3 runs (10 atoms): from 7 s (160 k-points, spin-polarised, light settings) to 9 s (360 k-points) on 16 vCPUs (AMD EPYC), summing to 23 s.", "r²SCAN+rVV10 relaxation (10 atoms, 160 k-points, 4 steps): 9 s on 16 vCPUs (AMD EPYC).", "r²SCAN+rVV10 single point with band energies, 2 runs (10 atoms, 180 k-points): 10 s (bands at 125 k-points) and 16 s (bands at 415 k-points) on 16 vCPUs (AMD EPYC).", "r²SCAN+rVV10 single point with band energies (10 atoms, 180 k-points, bands at 11 k-points): 17 s on 4 vCPUs (AMD EPYC).", "r²SCAN+rVV10 single point with density of states (10 atoms, 5×5×5 k-mesh, 10×10×10 k-mesh for the density of states): 11 s on 16 vCPUs (AMD EPYC).", "r²SCAN+rVV10+SOC single point with density of states (10 atoms, 5×5×5 k-mesh, 10×10×10 k-mesh for the density of states): 29 s on 16 vCPUs (AMD EPYC).", "r²SCAN+rVV10+SOC single point with band energies (10 atoms, 5×5×5 k-mesh, bands at 9 k-points): 12 s on 16 vCPUs (AMD EPYC).", "Together these used 33 vCPU-minutes."]}}